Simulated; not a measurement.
{"formula": "Sc8Ge3SbTe4", "space_group": "R-3m", "property": "optical response and colour of a metal", "method": {"name": "r²SCAN", "program": "dft", "known_error": "In our tests on 21 metals, its reflectance near 633 nm missed the measured one by 4 percentage points in the median, but by 19 to 28 in copper, TiN and AuAl₂, and in an earlier test by 38 in VN."}, "notes": ["The spectrum is that of independent particles, without local fields or spin–orbit coupling. The free electrons' damping isn't calculated, but taken as 0.1 eV. The transitions between bands are smeared by 0.1 eV, and their lifetimes, which would smooth peaks and dips, are left out.", "A reflectance is a flat surface's at normal incidence, and the colour is that of its mirror reflection in daylight. They and ε are means over polarisations. The film is free-standing and has that mean ε, and the sunlight is AM1.5G. The sphere is far smaller than the wavelength, and a value for a range is a mean over photon energy.", "The lowest plasmon is taken as the first energy at which ε₁ rises through zero with an ε₂ under 2, or under 5 if that zero is sharp. The strongest peak of energy loss can lie far higher."], "structure": {"cell": {"a": 8.112, "c": 20.165}, "sites": [["Sc", "6c", 0, 0, 0.2391], ["Sc", "18h", 0.16, 0.84, 0.0928], ["Ge", "9d", 0.5, 0, 0.5], ["Sb", "3b", 0, 0, 0.5], ["Te", "3a", 0, 0, 0], ["Te", "9e", 0.5, 0, 0]], "relaxed_in": "r²SCAN", "starting_structure": "a calculated one from the Alexandria database"}, "values": {"unscreened_plasma_energy_of_free_electrons_eV": 2.67, "least_unscreened_plasma_energy_over_polarisations_eV": 2.53, "polarisation_of_plasmon_and_onset": "none, as they are those of the mean ε", "lowest_plasmon_eV": 0.6, "interband_onset_eV": null, "width_of_clear_window_above_plasmon_eV": 0.06, "reflectance_percent": {"450 nm": 38, "550 nm": 39, "633 nm": 45, "650 nm": 46}, "permittivity_at_633_nm": {"ε1": 4.7, "ε2": 15}, "interband_ε2": {"0.5 eV": 0.55, "0.75 eV": 2.2, "1 eV": 9.0, "1.25 eV": 14, "1.5 eV": 17, "2 eV": 14, "3 eV": 12, "5 eV": 7.5}, "colour_CIELAB": {"L*": 70, "a*": 5, "b*": 2, "C*": 6}, "sunlight_absorbed_by_an_opaque_piece_percent": 58, "daylight_through_a_10_nm_film_percent": 35, "width_of_hyperbolic_range_eV": 0.0, "absorption_of_a_small_sphere_in_water_um2_per_um3": {"400 to 700 nm": 14, "700 to 1350 nm": 4.0}, "mean_interband_ε2_from_800_to_2500_nm": 8.8}, "ground_state": {"method": "r²SCAN", "program": "dft", "energy_above_hull_meV_per_atom": 13, "magnetic_order": "none"}, "notes_on_the_results": {"notes": ["The free electrons' plasma energy is 2.67 eV (2.7 across c and 2.5 along c). With the transitions between bands, the lowest plasmon lies at 0.60 eV, where the mean ε₁ rises through zero and ε₂, with the free electrons' part, is 3.8. With such a loss a zero counts only if its width is under a fifth of its energy, and this one's width is 0.09 eV, which depends on the assumed damping. By axis, the lowest plasmons are: 0.61 eV across c and 0.58 eV along c.", "Up to 8 eV, the mean ε₂ of the transitions between bands has a local peak of 18 at 1.6 eV. It is already over 1 at 0.3 eV, the lowest energy that is looked at, so no onset is given. But it falls under 1 higher up. Counting only energies below 5 eV, it stays there longest from 0.44 eV, and that stretch ends at 0.66 eV. It stays under 1 from the plasmon up to 0.66 eV, which is a clear window of 0.06 eV, less than the transitions are smeared by.", "At 633 nm, depending on the polarisation, it reflects 46% across c and 44% along c, a contrast of 2 points.", "Between 0.5 and 5 eV, a small sphere of it in water absorbs with its most prominent peak at 0.57 eV, where its cross-section for each volume is 12 μm² per μm³ and ε is −3.5 + 4.5i for the polarisation that absorbs most. By 5 eV that cross-section has risen further, to 63. The sphere's plasmon needs ε₁ near −3.5 and a small ε₂.", "From 5.12 eV to 5.93 eV, ε₁ is negative for one polarisation and positive for another, and that is the widest of several such stretches. But to count as hyperbolic it has to be larger in size than ε₂ in both, and no such range is 0.05 eV wide. Within that stretch it comes nearest at 5.56 eV, where ε is −0.98 + 6.7i across c and 1.2 + 6.7i along c."]}, "run_times": {"this_property": ["r²SCAN single point with independent-particle optics (16 atoms, 196 k-points, 254 bands, k·p interpolation between the k-points): 3.7 min on 4 vCPUs (Intel Xeon)."]}}